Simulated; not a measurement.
{"formula": "BaSeF6", "space_group": "R-3m", "property": "Bader charges", "method": {"name": "r²SCAN, with Bader's analysis of the density", "program": "our DFT code", "known_error": "In our tests on over 100 crystals, our DFT code's and VASP's mean charges of an element differed by 0.01 e in the median, and by about 0.3 e at most, in perchlorates, where our DFT code's match a calculation with all the electrons."}, "notes": ["A Bader charge is not an oxidation state: in a salt it's usually smaller, and in an alloy it also counts how the atoms share the space.", "Our own script averages the atoms' charges, and gives any maximum of the density on a bond between two like atoms of a non-metal or metalloid to those atoms.", "The remaining notes are on the crystal's structure and ground state.", "The gap of a halide in r²SCAN is typically 25 to 35% too narrow, by our tests."], "structure": {"cell": {"a": 5.311, "c": 15.208}, "sites": [["Ba", "3a", 0, 0, 0], ["Se", "3b", 0, 0, 0.5], ["F", "18h", 0.1667, 0.8333, 0.4225]], "relaxed_in": "r²SCAN", "starting_structure": "a calculated one from the Alexandria database"}, "values": {"mean_charges_e": {"Ba": 1.81, "Se": 2.32, "F": -0.69}, "mean_basin_volumes_Å3": {"Ba": 26.7, "Se": 9.4, "F": 14.6}}, "ground_state": {"method": "r²SCAN", "program": "our DFT code", "energy_above_hull_meV_per_atom": 139, "magnetic_order": "none"}, "notes_on_the_results": {"notes": ["The remaining notes are on the crystal's structure and ground state.", "Another structure of this formula, one from Alexandria in space group R-3m too but with its atoms arranged differently, lies 95 meV per atom below the crystal."]}, "run_times": {"this_property": ["Our DFT code, r²SCAN single point with Bader charges (8 atoms, 7×7×7 k-mesh): 7 s on 4 vCPUs (AMD EPYC)."]}}